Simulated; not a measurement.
{"material": "amorphous Y₀.₉Si₀.₁O₁.₅₅ on 4H-SiC", "family": "amorphous insulators on GaN and silicon carbide", "design": {"channel": "4H-SiC", "host": "Y", "guest": "Si", "share": 0.1, "nitrogen": 0}, "what": "one periodic stack of amorphous Y₀.₉Si₀.₁O₁.₅₅ and 4H-SiC(0001), with two interfaces", "formula": "Y34C120H24O71Si124", "method": "Quenched from the melt with the learned potential PET-MAD, and partly relaxed in r²SCAN with the channel's inner planes held. The barriers use this stack's line-up, HSE06 edges for the channel, and dielectric-dependent PBE0 edges for the vibrating glass. The channel is two mirrored halves, whose backs are capped with hydrogen and face each other across a gap.", "check_against_measurements": {"summary": "Barriers for holes were compared with 18 photoemission values from three groups, mostly of simple oxides on GaN. A change of insulator within one group's values was 0.63 eV off, against 1.03 eV for predicting no change, but among the metal oxides alone it was hardly better than predicting no change. Barriers for electrons failed the same check (1.6 eV off, no better than no change), and oxynitrides, the interface's own dipole and the other properties are unchecked.", "properties": {"barrier for holes": {"bar": "missed, with an error in a change of 0.63 eV, where 0.5 was allowed and predicting no change gives 1.03", "least_change_taken_as_resolved": "0.65 eV"}}, "failed": {"barrier for electrons": "an error in a change of 1.63 eV, against a bar of 0.50 and 1.60 for predicting no change"}}, "known_limit": "Against 12 measured cases on GaN and SiC, ten of this method's conduction edges were within about 0.8 eV, as often high as low. MgO's was about 3 eV too low, and that of an oxide of Al and Ti 1.5 eV too high. So a change in the barrier for electrons between insulators was no better than predicting none.", "caveats": ["By our own rule, a cell is partly crystallised if its cations' strongest Bragg peak is over half a perfect crystal's. Glassy ones have 0.15 to 0.4 of it, and some lie between.", "The hybrid's gaps of these glasses can miss those of real films by about 2 eV either way. Silica's is 9.9 eV against a measured 8.9 (Afanas'ev and Stesmans, 2000), and MgO's barriers on GaN are 2.3 eV for holes and 0.1 for electrons, against a measured 1.2 and 2.8 (Supardan and colleagues, 2019)."], "quench_ps": 13.8, "partly_crystallised": false, "strongest_bragg_peak_of_the_cations": 0.363, "barriers_ev": {"electrons": -0.105, "holes": 2.993}, "r2scan_gap_at_one_k_point_ev": 1.993, "largest_force_left_ev_angstrom": 0.138, "structure_from_learned_potential": {"lattice_angstrom": [[9.228, 5.328, 0.0], [-9.228, 5.328, 0.0], [0.0, 0.0, 47.276]], "sites_fractional": [["Si", 0.9995, 0.505, 0.5815], ["Si", 0.1606, 0.8354, 0.5803], ["Si", 0.9975, 1.0, 0.579], ["Si", 0.1692, 0.331, 0.5806], ["Si", 0.3322, 0.6655, 0.578], ["Si", 0.3383, 0.1703, 0.5809], ["Si", 0.4989, 0.5006, 0.579], ["Si", 0.6622, 0.8323, 0.5803], ["Si", 0.4932, 0.9942, 0.5789], ["Si", 0.6682, 0.3294, 0.5799], ["Si", 0.8254, 0.6639, 0.5799], ["Si", 0.8332, 0.1654, 0.5817], ["C", 0.1646, 0.6691, 0.5669], ["C", 0.3295, 0.0002, 0.5667], ["C", 0.1685, 0.1658, 0.5667], ["C", 0.3313, 0.4976, 0.5659], ["C", 0.4984, 0.832, 0.5655], ["C", 0.5028, 0.3345, 0.5667], ["C", 0.6632, 0.6676, 0.5661], ["C", 0.8304, 0.9999, 0.5669], ["C", 0.6653, 0.1622, 0.567], ["C", 0.8323, 0.4992, 0.567], ["C", 0.9945, 0.8311, 0.5665], ["C", 0.0001, 0.3349, 0.5686], ["Si", 0.1658, 0.667, 0.5267], ["Si", 0.3323, 0.0001, 0.5266], ["Si", 0.1673, 0.1667, 0.5267], ["Si", 0.3328, 0.4992, 0.5262], ["Si", 0.5002, 0.8333, 0.5261], ["Si", 0.5005, 0.3334, 0.5266], ["Si", 0.6662, 0.6671, 0.5264], ["Si", 0.8325, 0.0001, 0.5268], ["Si", 0.6668, 0.1658, 0.5268], ["Si", 0.8333, 0.4998, 0.5268], ["Si", 0.999, 0.8328, 0.5265], ["Si", 0.9998, 0.3337, 0.5274], ["C", 0.1667, 0.5, 0.5132], ["C", 0.3333, 0.8333, 0.5132], ["C", 0.1667, 1.0, 0.5132], ["C", 0.3333, 0.3333, 0.5132], ["C", 0.5, 0.6667, 0.5132], ["C", 0.5, 0.1667, 0.5132], ["C", 0.6667, 0.5, 0.5132], ["C", 0.8333, 0.8333, 0.5132], ["C", 0.6667, 1.0, 0.5132], ["C", 0.8333, 0.3333, 0.5132], ["C", 0.0, 0.6667, 0.5132], ["C", 0.0, 0.1667, 0.5132], ["Si", 0.1667, 0.5, 0.4731], ["Si", 0.3333, 0.8333, 0.4731], ["Si", 0.1667, 1.0, 0.4731], ["Si", 0.3333, 0.3333, 0.4731], ["Si", 0.5, 0.6667, 0.4731], ["Si", 0.5, 0.1667, 0.4731], ["Si", 0.6667, 0.5, 0.4731], ["Si", 0.8333, 0.8333, 0.4731], ["Si", 0.6667, 1.0, 0.4731], ["Si", 0.8333, 0.3333, 0.4731], ["Si", 0.0, 0.6667, 0.4731], ["Si", 0.0, 0.1667, 0.4731], ["C", 0.1667, 0.6667, 0.4598], ["C", 0.3333, 0.0, 0.4598], ["C", 0.1667, 0.1667, 0.4598], ["C", 0.3333, 0.5, 0.4598], ["C", 0.5, 0.8333, 0.4598], ["C", 0.5, 0.3333, 0.4598], ["C", 0.6667, 0.6667, 0.4598], ["C", 0.8333, 0.0, 0.4598], ["C", 0.6667, 0.1667, 0.4598], ["C", 0.8333, 0.5, 0.4598], ["C", 0.0, 0.8333, 0.4598], ["C", 0.0, 0.3333, 0.4598], ["Si", 0.1667, 0.6667, 0.4199], ["Si", 0.3333, 0.0, 0.4199], ["Si", 0.1667, 0.1667, 0.4199], ["Si", 0.3333, 0.5, 0.4199], ["Si", 0.5, 0.8333, 0.4199], ["Si", 0.5, 0.3333, 0.4199], ["Si", 0.6667, 0.6667, 0.4199], ["Si", 0.8333, 0.0, 0.4199], ["Si", 0.6667, 0.1667, 0.4199], ["Si", 0.8333, 0.5, 0.4199], ["Si", 0.0, 0.8333, 0.4199], ["Si", 0.0, 0.3333, 0.4199], ["C", 1.0, 0.5, 0.4067], ["C", 0.1667, 0.8333, 0.4067], ["C", 0.0, 0.0, 0.4067], ["C", 0.1667, 0.3333, 0.4067], ["C", 0.3333, 0.6667, 0.4067], ["C", 0.3333, 0.1667, 0.4067], ["C", 0.5, 0.5, 0.4067], ["C", 0.6667, 0.8333, 0.4067], ["C", 0.5, 1.0, 0.4067], ["C", 0.6667, 0.3333, 0.4067], ["C", 0.8333, 0.6667, 0.4067], ["C", 0.8333, 0.1667, 0.4067], ["Si", 1.0, 0.5, 0.3666], ["Si", 0.1667, 0.8333, 0.3666], ["Si", 0.0, 0.0, 0.3666], ["Si", 0.1667, 0.3333, 0.3666], ["Si", 0.3333, 0.6667, 0.3666], ["Si", 0.3333, 0.1667, 0.3666], ["Si", 0.5, 0.5, 0.3666], ["Si", 0.6667, 0.8333, 0.3666], ["Si", 0.5, 1.0, 0.3666], ["Si", 0.6667, 0.3333, 0.3666], ["Si", 0.8333, 0.6667, 0.3666], ["Si", 0.8333, 0.1667, 0.3666], ["C", 0.1667, 0.6667, 0.3533], ["C", 0.3333, 0.0, 0.3533], ["C", 0.1667, 0.1667, 0.3533], ["C", 0.3333, 0.5, 0.3533], ["C", 0.5, 0.8333, 0.3533], ["C", 0.5, 0.3333, 0.3533], ["C", 0.6667, 0.6667, 0.3533], ["C", 0.8333, 0.0, 0.3533], ["C", 0.6667, 0.1667, 0.3533], ["C", 0.8333, 0.5, 0.3533], ["C", 0.0, 0.8333, 0.3533], ["C", 0.0, 0.3333, 0.3533], ["H", 0.1667, 0.6667, 0.3307], ["H", 0.3333, 0.0, 0.3307], ["H", 0.1667, 0.1667, 0.3307], ["H", 0.3333, 0.5, 0.3307], ["H", 0.5, 0.8333, 0.3307], ["H", 0.5, 0.3333, 0.3307], ["H", 0.6667, 0.6667, 0.3307], ["H", 0.8333, 0.0, 0.3307], ["H", 0.6667, 0.1667, 0.3307], ["H", 0.8333, 0.5, 0.3307], ["H", 0.0, 0.8333, 0.3307], ["H", 0.0, 0.3333, 0.3307], ["Si", 0.0044, 0.5052, 0.9997], ["Si", 0.1669, 0.8357, 0.9986], ["Si", 0.0021, 0.0063, 0.9991], ["Si", 0.1695, 0.342, 0.0], ["Si", 0.3387, 0.6742, 0.999], ["Si", 0.3355, 0.1714, 0.0022], ["Si", 0.5013, 0.5068, 0.0013], ["Si", 0.6695, 0.8405, 0.9988], ["Si", 0.5022, 0.0063, 0.9981], ["Si", 0.6678, 0.3371, 0.0043], ["Si", 0.8338, 0.6699, 0.9981], ["Si", 0.837, 0.1767, 0.9975], ["C", 0.1691, 0.6711, 0.0127], ["C", 0.3338, 0.003, 0.0129], ["C", 0.1689, 0.1722, 0.0131], ["C", 0.3363, 0.5067, 0.0135], ["C", 0.5027, 0.8405, 0.0126], ["C", 0.5008, 0.3386, 0.015], ["C", 0.6686, 0.6713, 0.0129], ["C", 0.8365, 0.0087, 0.0122], ["C", 0.6688, 0.1698, 0.0132], ["C", 0.8369, 0.5048, 0.0132], ["C", 0.0007, 0.837, 0.0122], ["C", 0.0015, 0.3385, 0.0132], ["Si", 0.1671, 0.6674, 0.0528], ["Si", 0.3331, 0.9998, 0.053], ["Si", 0.1665, 0.1672, 0.0532], ["Si", 0.3339, 0.5016, 0.0533], ["Si", 0.5005, 0.8347, 0.0526], ["Si", 0.4997, 0.3342, 0.0544], ["Si", 0.6673, 0.6679, 0.0529], ["Si", 0.8339, 0.0019, 0.0524], ["Si", 0.6673, 0.1661, 0.0532], ["Si", 0.8347, 0.5016, 0.0534], ["Si", 0.9999, 0.8339, 0.0525], ["Si", 0.9999, 0.3339, 0.053], ["C", 0.1667, 0.5, 0.0665], ["C", 0.3333, 0.8333, 0.0665], ["C", 0.1667, 1.0, 0.0665], ["C", 0.3333, 0.3333, 0.0665], ["C", 0.5, 0.6667, 0.0665], ["C", 0.5, 0.1667, 0.0665], ["C", 0.6667, 0.5, 0.0665], ["C", 0.8333, 0.8333, 0.0665], ["C", 0.6667, 1.0, 0.0665], ["C", 0.8333, 0.3333, 0.0665], ["C", 0.0, 0.6667, 0.0665], ["C", 0.0, 0.1667, 0.0665], ["Si", 0.1667, 0.5, 0.1065], ["Si", 0.3333, 0.8333, 0.1065], ["Si", 0.1667, 1.0, 0.1065], ["Si", 0.3333, 0.3333, 0.1065], ["Si", 0.5, 0.6667, 0.1065], ["Si", 0.5, 0.1667, 0.1065], ["Si", 0.6667, 0.5, 0.1065], ["Si", 0.8333, 0.8333, 0.1065], ["Si", 0.6667, 1.0, 0.1065], ["Si", 0.8333, 0.3333, 0.1065], ["Si", 0.0, 0.6667, 0.1065], ["Si", 0.0, 0.1667, 0.1065], ["C", 0.1667, 0.6667, 0.1199], ["C", 0.3333, 0.0, 0.1199], ["C", 0.1667, 0.1667, 0.1199], ["C", 0.3333, 0.5, 0.1199], ["C", 0.5, 0.8333, 0.1199], ["C", 0.5, 0.3333, 0.1199], ["C", 0.6667, 0.6667, 0.1199], ["C", 0.8333, 0.0, 0.1199], ["C", 0.6667, 0.1667, 0.1199], ["C", 0.8333, 0.5, 0.1199], ["C", 0.0, 0.8333, 0.1199], ["C", 0.0, 0.3333, 0.1199], ["Si", 0.1667, 0.6667, 0.1598], ["Si", 0.3333, 0.0, 0.1598], ["Si", 0.1667, 0.1667, 0.1598], ["Si", 0.3333, 0.5, 0.1598], ["Si", 0.5, 0.8333, 0.1598], ["Si", 0.5, 0.3333, 0.1598], ["Si", 0.6667, 0.6667, 0.1598], ["Si", 0.8333, 0.0, 0.1598], ["Si", 0.6667, 0.1667, 0.1598], ["Si", 0.8333, 0.5, 0.1598], ["Si", 0.0, 0.8333, 0.1598], ["Si", 0.0, 0.3333, 0.1598], ["C", 1.0, 0.5, 0.173], ["C", 0.1667, 0.8333, 0.173], ["C", 0.0, 0.0, 0.173], ["C", 0.1667, 0.3333, 0.173], ["C", 0.3333, 0.6667, 0.173], ["C", 0.3333, 0.1667, 0.173], ["C", 0.5, 0.5, 0.173], ["C", 0.6667, 0.8333, 0.173], ["C", 0.5, 1.0, 0.173], ["C", 0.6667, 0.3333, 0.173], ["C", 0.8333, 0.6667, 0.173], ["C", 0.8333, 0.1667, 0.173], ["Si", 1.0, 0.5, 0.213], ["Si", 0.1667, 0.8333, 0.213], ["Si", 0.0, 0.0, 0.213], ["Si", 0.1667, 0.3333, 0.213], ["Si", 0.3333, 0.6667, 0.213], ["Si", 0.3333, 0.1667, 0.213], ["Si", 0.5, 0.5, 0.213], ["Si", 0.6667, 0.8333, 0.213], ["Si", 0.5, 1.0, 0.213], ["Si", 0.6667, 0.3333, 0.213], ["Si", 0.8333, 0.6667, 0.213], ["Si", 0.8333, 0.1667, 0.213], ["C", 0.1667, 0.6667, 0.2264], ["C", 0.3333, 0.0, 0.2264], ["C", 0.1667, 0.1667, 0.2264], ["C", 0.3333, 0.5, 0.2264], ["C", 0.5, 0.8333, 0.2264], ["C", 0.5, 0.3333, 0.2264], ["C", 0.6667, 0.6667, 0.2264], ["C", 0.8333, 0.0, 0.2264], ["C", 0.6667, 0.1667, 0.2264], ["C", 0.8333, 0.5, 0.2264], ["C", 0.0, 0.8333, 0.2264], ["C", 0.0, 0.3333, 0.2264], ["H", 0.1667, 0.6667, 0.249], ["H", 0.3333, 0.0, 0.249], ["H", 0.1667, 0.1667, 0.249], ["H", 0.3333, 0.5, 0.249], ["H", 0.5, 0.8333, 0.249], ["H", 0.5, 0.3333, 0.249], ["H", 0.6667, 0.6667, 0.249], ["H", 0.8333, 0.0, 0.249], ["H", 0.6667, 0.1667, 0.249], ["H", 0.8333, 0.5, 0.249], ["H", 0.0, 0.8333, 0.249], ["H", 0.0, 0.3333, 0.249], ["O", 0.3614, 0.1938, 0.9662], ["O", 0.5385, 0.3516, 0.922], ["O", 0.9149, 0.9157, 0.8391], ["Si", 0.2176, 0.9216, 0.7765], ["Y", 0.1815, 0.599, 0.7053], ["Y", 0.5706, 0.3943, 0.6437], ["O", 0.9569, 0.4054, 0.6883], ["O", 0.9835, 0.1351, 0.7727], ["Y", 0.3745, 0.1332, 0.8235], ["Y", 0.4236, 0.767, 0.7661], ["Y", 0.1698, 0.1072, 0.6437], ["O", 0.175, 0.3782, 0.7178], ["O", 0.3394, 0.6727, 0.9649], ["O", 0.7598, 0.5251, 0.6718], ["O", 0.4983, 0.5033, 0.6137], ["O", 0.6433, 0.9626, 0.7715], ["O", 0.9467, 0.0366, 0.9033], ["O", 0.004, 0.5205, 0.6168], ["O", 0.2342, 0.1074, 0.9139], ["Y", 0.3509, 0.3281, 0.7118], ["Y", 0.9603, 0.7572, 0.8198], ["O", 0.8994, 0.6793, 0.7225], ["O", 0.6711, 0.3141, 0.6145], ["Si", 0.2718, 0.8126, 0.8692], ["Y", 0.7214, 0.7414, 0.8678], ["Y", 0.298, 0.8011, 0.6413], ["O", 0.4749, 0.9774, 0.6133], ["O", 0.4966, 0.4813, 0.9657], ["O", 0.3865, 0.9753, 0.7848], ["O", 0.8388, 0.2062, 0.963], ["O", 0.8168, 0.3613, 0.7511], ["O", 0.9679, 0.8809, 0.6636], ["Y", 0.4563, 0.5005, 0.9065], ["Y", 0.0995, 0.0052, 0.8789], ["Y", 0.1047, 0.1969, 0.9328], ["O", 0.834, 0.1625, 0.6172], ["O", 0.7631, 0.0927, 0.6774], ["O", 0.5888, 0.4308, 0.7282], ["Y", 0.6325, 0.1218, 0.6435], ["Si", 0.9425, 0.6443, 0.8818], ["O", 0.4992, 0.023, 0.9641], ["O", 0.6783, 0.8427, 0.9652], ["O", 0.1733, 0.8355, 0.964], ["O", 0.1487, 0.8377, 0.6155], ["O", 0.8093, 0.6858, 0.7846], ["Y", 0.8267, 0.9614, 0.6465], ["O", 0.6018, 0.7222, 0.7402], ["O", 0.8237, 0.6037, 0.856], ["O", 0.1545, 0.5799, 0.753], ["Y", 0.9485, 0.5919, 0.7583], ["O", 0.0027, 0.5067, 0.9642], ["O", 0.3873, 0.8035, 0.7223], ["O", 0.5495, 0.2229, 0.6734], ["Y", 0.615, 0.9099, 0.7059], ["Y", 0.7294, 0.3489, 0.705], ["O", 0.2455, 0.1087, 0.6917], ["Y", 0.1898, 0.5981, 0.9326], ["O", 0.5858, 0.1179, 0.7248], ["O", 0.2279, 0.1826, 0.8455], ["O", 0.8089, 0.6534, 0.6141], ["Y", 0.3251, 0.5323, 0.8354], ["Y", 0.8286, 0.8344, 0.9373], ["Y", 0.9516, 0.6777, 0.6469], ["O", 0.1988, 0.9371, 0.7431], ["Y", 0.06, 0.3848, 0.6438], ["O", 0.6404, 0.7117, 0.9084], ["O", 0.3549, 0.1831, 0.6158], ["O", 0.654, 0.8293, 0.6152], ["Y", 0.9608, 0.2038, 0.7049], ["Y", 0.55, 0.4851, 0.7729], ["O", 0.4742, 0.9267, 0.6698], ["O", 0.1692, 0.3512, 0.9662], ["O", 0.2548, 0.5838, 0.663], ["O", 0.4706, 0.4765, 0.6762], ["Y", 0.6285, 0.1661, 0.769], ["O", 0.5045, 0.5527, 0.8613], ["O", 0.6492, 0.3404, 0.9687], ["O", 0.3357, 0.341, 0.7584], ["O", 0.4172, 0.5913, 0.7929], ["O", 0.3293, 0.9774, 0.8584], ["O", 0.1318, 0.3657, 0.8145], ["O", 0.0074, 0.0161, 0.9644], ["Y", 0.8048, 0.901, 0.7631], ["O", 0.3375, 0.6661, 0.6122], ["O", 0.2762, 0.8061, 0.9039], ["O", 0.995, 0.0036, 0.6133], ["O", 0.9446, 0.5256, 0.9028], ["Y", 0.0515, 0.1358, 0.8162], ["O", 0.0442, 0.1879, 0.6652], ["Y", 0.3267, 0.9894, 0.9363], ["Y", 0.3787, 0.0017, 0.7022], ["Y", 0.1617, 0.3824, 0.7672], ["O", 0.1612, 0.7878, 0.6811], ["O", 0.6505, 0.7819, 0.6743], ["Y", 0.474, 0.639, 0.6448], ["O", 0.8307, 0.6645, 0.964], ["O", 0.9309, 0.7743, 0.8974], ["O", 0.8713, 0.9648, 0.7193], ["O", 0.0917, 0.7355, 0.8614], ["O", 0.3301, 0.7207, 0.8529], ["O", 0.1137, 0.7562, 0.7886], ["O", 0.1776, 0.3235, 0.6152], ["Si", 0.5075, 0.342, 0.955], ["Y", 0.8186, 0.3687, 0.9393], ["O", 0.1651, 0.009, 0.7983], ["Y", 0.6833, 0.6351, 0.7032], ["Y", 0.0417, 0.9007, 0.7068], ["O", 0.5487, 0.2934, 0.7959], ["O", 0.2324, 0.4422, 0.9104]]}, "structure_after_r2scan": {"lattice_angstrom": [[9.228, 5.328, 0.0], [-9.228, 5.328, 0.0], [0.0, 0.0, 47.276]], "sites_fractional": [["Si", 0.0016, 0.501, 0.5813], ["Si", 0.1616, 0.8334, 0.5804], ["Si", 0.9983, 0.9972, 0.5786], ["Si", 0.1713, 0.3308, 0.5796], ["Si", 0.3355, 0.662, 0.5776], ["Si", 0.3356, 0.1662, 0.5804], ["Si", 0.5012, 0.4967, 0.5792], ["Si", 0.6619, 0.8297, 0.5801], ["Si", 0.4906, 0.9897, 0.5788], ["Si", 0.6685, 0.3256, 0.5804], ["Si", 0.8285, 0.6642, 0.5799], ["Si", 0.8339, 0.1624, 0.5811], ["C", 0.1668, 0.6669, 0.5674], ["C", 0.3289, 0.9977, 0.5665], ["C", 0.1677, 0.1636, 0.5664], ["C", 0.3346, 0.4958, 0.5654], ["C", 0.4988, 0.8301, 0.5652], ["C", 0.5028, 0.3304, 0.5669], ["C", 0.6645, 0.6651, 0.5663], ["C", 0.8311, 0.997, 0.5668], ["C", 0.6647, 0.1587, 0.5672], ["C", 0.8332, 0.4972, 0.5677], ["C", 0.9965, 0.8296, 0.5662], ["C", 0.0005, 0.3323, 0.5681], ["Si", 0.1662, 0.6669, 0.5268], ["Si", 0.332, 0.9996, 0.5265], ["Si", 0.1673, 0.1662, 0.5265], ["Si", 0.3338, 0.4991, 0.526], ["Si", 0.5003, 0.833, 0.5259], ["Si", 0.5005, 0.3326, 0.5267], ["Si", 0.6662, 0.6666, 0.5265], ["Si", 0.8324, 0.9994, 0.5267], ["Si", 0.6664, 0.165, 0.5268], ["Si", 0.8333, 0.4994, 0.527], ["Si", 0.9995, 0.8325, 0.5264], ["Si", 0.9998, 0.3332, 0.5272], ["C", 0.1667, 0.5, 0.5132], ["C", 0.3333, 0.8333, 0.5132], ["C", 0.1667, 1.0, 0.5132], ["C", 0.3333, 0.3333, 0.5132], ["C", 0.5, 0.6667, 0.5132], ["C", 0.5, 0.1667, 0.5132], ["C", 0.6667, 0.5, 0.5132], ["C", 0.8333, 0.8333, 0.5132], ["C", 0.6667, 1.0, 0.5132], ["C", 0.8333, 0.3333, 0.5132], ["C", 0.0, 0.6667, 0.5132], ["C", 0.0, 0.1667, 0.5132], ["Si", 0.1667, 0.5, 0.4731], ["Si", 0.3333, 0.8333, 0.4731], ["Si", 0.1667, 1.0, 0.4731], ["Si", 0.3333, 0.3333, 0.4731], ["Si", 0.5, 0.6667, 0.4731], ["Si", 0.5, 0.1667, 0.4731], ["Si", 0.6667, 0.5, 0.4731], ["Si", 0.8333, 0.8333, 0.4731], ["Si", 0.6667, 1.0, 0.4731], ["Si", 0.8333, 0.3333, 0.4731], ["Si", 0.0, 0.6667, 0.4731], ["Si", 0.0, 0.1667, 0.4731], ["C", 0.1667, 0.6667, 0.4598], ["C", 0.3333, 0.0, 0.4598], ["C", 0.1667, 0.1667, 0.4598], ["C", 0.3333, 0.5, 0.4598], ["C", 0.5, 0.8333, 0.4598], ["C", 0.5, 0.3333, 0.4598], ["C", 0.6667, 0.6667, 0.4598], ["C", 0.8333, 0.0, 0.4598], ["C", 0.6667, 0.1667, 0.4598], ["C", 0.8333, 0.5, 0.4598], ["C", 0.0, 0.8333, 0.4598], ["C", 0.0, 0.3333, 0.4598], ["Si", 0.1667, 0.6667, 0.4199], ["Si", 0.3333, 0.0, 0.4199], ["Si", 0.1667, 0.1667, 0.4199], ["Si", 0.3333, 0.5, 0.4199], ["Si", 0.5, 0.8333, 0.4199], ["Si", 0.5, 0.3333, 0.4199], ["Si", 0.6667, 0.6667, 0.4199], ["Si", 0.8333, 0.0, 0.4199], ["Si", 0.6667, 0.1667, 0.4199], ["Si", 0.8333, 0.5, 0.4199], ["Si", 0.0, 0.8333, 0.4199], ["Si", 0.0, 0.3333, 0.4199], ["C", 1.0, 0.5, 0.4067], ["C", 0.1667, 0.8333, 0.4067], ["C", 0.0, 0.0, 0.4067], ["C", 0.1667, 0.3333, 0.4067], ["C", 0.3333, 0.6667, 0.4067], ["C", 0.3333, 0.1667, 0.4067], ["C", 0.5, 0.5, 0.4067], ["C", 0.6667, 0.8333, 0.4067], ["C", 0.5, 1.0, 0.4067], ["C", 0.6667, 0.3333, 0.4067], ["C", 0.8333, 0.6667, 0.4067], ["C", 0.8333, 0.1667, 0.4067], ["Si", 1.0, 0.5, 0.3666], ["Si", 0.1667, 0.8333, 0.3666], ["Si", 0.0, 0.0, 0.3666], ["Si", 0.1667, 0.3333, 0.3666], ["Si", 0.3333, 0.6667, 0.3666], ["Si", 0.3333, 0.1667, 0.3666], ["Si", 0.5, 0.5, 0.3666], ["Si", 0.6667, 0.8333, 0.3666], ["Si", 0.5, 1.0, 0.3666], ["Si", 0.6667, 0.3333, 0.3666], ["Si", 0.8333, 0.6667, 0.3666], ["Si", 0.8333, 0.1667, 0.3666], ["C", 0.1667, 0.6667, 0.3533], ["C", 0.3333, 0.0, 0.3533], ["C", 0.1667, 0.1667, 0.3533], ["C", 0.3333, 0.5, 0.3533], ["C", 0.5, 0.8333, 0.3533], ["C", 0.5, 0.3333, 0.3533], ["C", 0.6667, 0.6667, 0.3533], ["C", 0.8333, 0.0, 0.3533], ["C", 0.6667, 0.1667, 0.3533], ["C", 0.8333, 0.5, 0.3533], ["C", 0.0, 0.8333, 0.3533], ["C", 0.0, 0.3333, 0.3533], ["H", 0.1667, 0.6667, 0.3307], ["H", 0.3333, 0.0, 0.3307], ["H", 0.1667, 0.1667, 0.3307], ["H", 0.3333, 0.5, 0.3307], ["H", 0.5, 0.8333, 0.3307], ["H", 0.5, 0.3333, 0.3307], ["H", 0.6667, 0.6667, 0.3307], ["H", 0.8333, 0.0, 0.3307], ["H", 0.6667, 0.1667, 0.3307], ["H", 0.8333, 0.5, 0.3307], ["H", 0.0, 0.8333, 0.3307], ["H", 0.0, 0.3333, 0.3307], ["Si", 0.0013, 0.5022, 0.9998], ["Si", 0.164, 0.8349, 0.9994], ["Si", 0.9999, 0.0028, 0.9997], ["Si", 0.1658, 0.338, 0.9991], ["Si", 0.3352, 0.6738, 0.9984], ["Si", 0.3337, 0.1691, 0.0021], ["Si", 0.5007, 0.5044, 0.0008], ["Si", 0.6686, 0.8371, 0.9982], ["Si", 0.5026, 0.0056, 0.9992], ["Si", 0.6666, 0.3349, 0.0049], ["Si", 0.8327, 0.6679, 0.9985], ["Si", 0.8338, 0.1721, 0.9984], ["C", 0.1668, 0.6691, 0.0127], ["C", 0.3332, 0.0021, 0.0131], ["C", 0.1674, 0.1708, 0.0127], ["C", 0.334, 0.5047, 0.0121], ["C", 0.5016, 0.8375, 0.0121], ["C", 0.499, 0.3366, 0.0149], ["C", 0.6668, 0.6689, 0.0128], ["C", 0.8342, 0.005, 0.0123], ["C", 0.6678, 0.1685, 0.014], ["C", 0.8353, 0.503, 0.0134], ["C", 0.9984, 0.8351, 0.0129], ["C", 0.0004, 0.3359, 0.013], ["Si", 0.1667, 0.6669, 0.0528], ["Si", 0.333, 0.9998, 0.0531], ["Si", 0.1663, 0.1671, 0.0531], ["Si", 0.3335, 0.5013, 0.0527], ["Si", 0.5003, 0.8339, 0.0525], ["Si", 0.4993, 0.3339, 0.0543], ["Si", 0.6668, 0.6673, 0.0528], ["Si", 0.8332, 0.001, 0.0525], ["Si", 0.6671, 0.1659, 0.0536], ["Si", 0.8347, 0.5013, 0.0534], ["Si", 0.9992, 0.8333, 0.0528], ["Si", 0.9999, 0.3334, 0.0529], ["C", 0.1667, 0.5, 0.0665], ["C", 0.3333, 0.8333, 0.0665], ["C", 0.1667, 1.0, 0.0665], ["C", 0.3333, 0.3333, 0.0665], ["C", 0.5, 0.6667, 0.0665], ["C", 0.5, 0.1667, 0.0665], ["C", 0.6667, 0.5, 0.0665], ["C", 0.8333, 0.8333, 0.0665], ["C", 0.6667, 1.0, 0.0665], ["C", 0.8333, 0.3333, 0.0665], ["C", 0.0, 0.6667, 0.0665], ["C", 0.0, 0.1667, 0.0665], ["Si", 0.1667, 0.5, 0.1065], ["Si", 0.3333, 0.8333, 0.1065], ["Si", 0.1667, 1.0, 0.1065], ["Si", 0.3333, 0.3333, 0.1065], ["Si", 0.5, 0.6667, 0.1065], ["Si", 0.5, 0.1667, 0.1065], ["Si", 0.6667, 0.5, 0.1065], ["Si", 0.8333, 0.8333, 0.1065], ["Si", 0.6667, 1.0, 0.1065], ["Si", 0.8333, 0.3333, 0.1065], ["Si", 0.0, 0.6667, 0.1065], ["Si", 0.0, 0.1667, 0.1065], ["C", 0.1667, 0.6667, 0.1199], ["C", 0.3333, 0.0, 0.1199], ["C", 0.1667, 0.1667, 0.1199], ["C", 0.3333, 0.5, 0.1199], ["C", 0.5, 0.8333, 0.1199], ["C", 0.5, 0.3333, 0.1199], ["C", 0.6667, 0.6667, 0.1199], ["C", 0.8333, 0.0, 0.1199], ["C", 0.6667, 0.1667, 0.1199], ["C", 0.8333, 0.5, 0.1199], ["C", 0.0, 0.8333, 0.1199], ["C", 0.0, 0.3333, 0.1199], ["Si", 0.1667, 0.6667, 0.1598], ["Si", 0.3333, 0.0, 0.1598], ["Si", 0.1667, 0.1667, 0.1598], ["Si", 0.3333, 0.5, 0.1598], ["Si", 0.5, 0.8333, 0.1598], ["Si", 0.5, 0.3333, 0.1598], ["Si", 0.6667, 0.6667, 0.1598], ["Si", 0.8333, 0.0, 0.1598], ["Si", 0.6667, 0.1667, 0.1598], ["Si", 0.8333, 0.5, 0.1598], ["Si", 0.0, 0.8333, 0.1598], ["Si", 0.0, 0.3333, 0.1598], ["C", 1.0, 0.5, 0.173], ["C", 0.1667, 0.8333, 0.173], ["C", 0.0, 0.0, 0.173], ["C", 0.1667, 0.3333, 0.173], ["C", 0.3333, 0.6667, 0.173], ["C", 0.3333, 0.1667, 0.173], ["C", 0.5, 0.5, 0.173], ["C", 0.6667, 0.8333, 0.173], ["C", 0.5, 1.0, 0.173], ["C", 0.6667, 0.3333, 0.173], ["C", 0.8333, 0.6667, 0.173], ["C", 0.8333, 0.1667, 0.173], ["Si", 1.0, 0.5, 0.213], ["Si", 0.1667, 0.8333, 0.213], ["Si", 0.0, 0.0, 0.213], ["Si", 0.1667, 0.3333, 0.213], ["Si", 0.3333, 0.6667, 0.213], ["Si", 0.3333, 0.1667, 0.213], ["Si", 0.5, 0.5, 0.213], ["Si", 0.6667, 0.8333, 0.213], ["Si", 0.5, 1.0, 0.213], ["Si", 0.6667, 0.3333, 0.213], ["Si", 0.8333, 0.6667, 0.213], ["Si", 0.8333, 0.1667, 0.213], ["C", 0.1667, 0.6667, 0.2264], ["C", 0.3333, 0.0, 0.2264], ["C", 0.1667, 0.1667, 0.2264], ["C", 0.3333, 0.5, 0.2264], ["C", 0.5, 0.8333, 0.2264], ["C", 0.5, 0.3333, 0.2264], ["C", 0.6667, 0.6667, 0.2264], ["C", 0.8333, 0.0, 0.2264], ["C", 0.6667, 0.1667, 0.2264], ["C", 0.8333, 0.5, 0.2264], ["C", 0.0, 0.8333, 0.2264], ["C", 0.0, 0.3333, 0.2264], ["H", 0.1667, 0.6667, 0.249], ["H", 0.3333, 0.0, 0.249], ["H", 0.1667, 0.1667, 0.249], ["H", 0.3333, 0.5, 0.249], ["H", 0.5, 0.8333, 0.249], ["H", 0.5, 0.3333, 0.249], ["H", 0.6667, 0.6667, 0.249], ["H", 0.8333, 0.0, 0.249], ["H", 0.6667, 0.1667, 0.249], ["H", 0.8333, 0.5, 0.249], ["H", 0.0, 0.8333, 0.249], ["H", 0.0, 0.3333, 0.249], ["O", 0.3557, 0.1943, 0.9658], ["O", 0.5449, 0.3473, 0.9222], ["O", 0.9194, 0.8715, 0.8373], ["Si", 0.2187, 0.8685, 0.7762], ["Y", 0.1764, 0.5554, 0.7043], ["Y", 0.5388, 0.347, 0.6435], ["O", 0.9504, 0.3643, 0.688], ["O", 0.9818, 0.0821, 0.7733], ["Y", 0.3836, 0.0788, 0.8241], ["Y", 0.4239, 0.7149, 0.7649], ["Y", 0.1622, 0.0454, 0.644], ["O", 0.17, 0.333, 0.7174], ["O", 0.3296, 0.6778, 0.9636], ["O", 0.7423, 0.479, 0.6706], ["O", 0.5063, 0.4922, 0.614], ["O", 0.6432, 0.9168, 0.7692], ["O", 0.9913, 0.0239, 0.9047], ["O", 0.0104, 0.5119, 0.617], ["O", 0.2609, 0.0496, 0.9143], ["Y", 0.3447, 0.2829, 0.7115], ["Y", 0.9651, 0.7094, 0.8196], ["O", 0.8908, 0.631, 0.7214], ["O", 0.671, 0.3057, 0.6151], ["Si", 0.2751, 0.7574, 0.8688], ["Y", 0.7362, 0.7102, 0.8661], ["Y", 0.2843, 0.7697, 0.6401], ["O", 0.4631, 0.9648, 0.613], ["O", 0.4995, 0.4778, 0.9649], ["O", 0.3882, 0.9208, 0.7831], ["O", 0.8296, 0.194, 0.9639], ["O", 0.8126, 0.3169, 0.7499], ["O", 0.9631, 0.8407, 0.6639], ["Y", 0.4797, 0.5017, 0.9068], ["Y", 0.1201, 0.9647, 0.8805], ["Y", 0.1558, 0.1704, 0.9344], ["O", 0.8377, 0.1592, 0.6167], ["O", 0.7599, 0.0541, 0.6761], ["O", 0.5817, 0.3831, 0.7273], ["Y", 0.6296, 0.0885, 0.6424], ["Si", 0.946, 0.6064, 0.882], ["O", 0.5056, 0.0214, 0.9651], ["O", 0.6797, 0.8359, 0.9645], ["O", 0.1661, 0.8372, 0.9652], ["O", 0.1508, 0.8369, 0.6161], ["O", 0.8134, 0.6362, 0.7839], ["Y", 0.8252, 0.9238, 0.6458], ["O", 0.5989, 0.6751, 0.74], ["O", 0.8299, 0.5612, 0.8555], ["O", 0.1542, 0.5326, 0.7525], ["Y", 0.9461, 0.5473, 0.7574], ["O", 0.9962, 0.4951, 0.9644], ["O", 0.3867, 0.7565, 0.721], ["O", 0.5357, 0.1779, 0.6728], ["Y", 0.6157, 0.8724, 0.7056], ["Y", 0.722, 0.3068, 0.7039], ["O", 0.2382, 0.0618, 0.6924], ["Y", 0.1795, 0.5262, 0.9352], ["O", 0.5834, 0.0724, 0.7235], ["O", 0.2415, 0.1328, 0.8453], ["O", 0.8204, 0.665, 0.6143], ["Y", 0.332, 0.4806, 0.835], ["Y", 0.8362, 0.8304, 0.9373], ["Y", 0.9326, 0.6324, 0.6463], ["O", 0.1923, 0.8817, 0.7429], ["Y", 0.0452, 0.3454, 0.642], ["O", 0.6578, 0.7195, 0.9053], ["O", 0.3448, 0.1705, 0.6157], ["O", 0.651, 0.8275, 0.6151], ["Y", 0.9593, 0.1631, 0.7027], ["Y", 0.5469, 0.4333, 0.7725], ["O", 0.4694, 0.8833, 0.6683], ["O", 0.1638, 0.3432, 0.9645], ["O", 0.2428, 0.5488, 0.6617], ["O", 0.458, 0.4415, 0.6769], ["Y", 0.6275, 0.1178, 0.7676], ["O", 0.5191, 0.5243, 0.861], ["O", 0.648, 0.3346, 0.9693], ["O", 0.3307, 0.2931, 0.7579], ["O", 0.4242, 0.5439, 0.7924], ["O", 0.3465, 0.9249, 0.8583], ["O", 0.1392, 0.314, 0.8137], ["O", 0.0076, 0.0093, 0.965], ["Y", 0.8037, 0.8541, 0.7629], ["O", 0.3457, 0.6567, 0.6117], ["O", 0.2796, 0.7378, 0.903], ["O", 0.9964, 0.9963, 0.6131], ["O", 0.946, 0.486, 0.9025], ["Y", 0.0637, 0.0856, 0.8159], ["O", 0.045, 0.1485, 0.6636], ["Y", 0.3334, 0.9169, 0.9366], ["Y", 0.373, 0.9544, 0.7017], ["Y", 0.1552, 0.3317, 0.7669], ["O", 0.1566, 0.7512, 0.6814], ["O", 0.6495, 0.7434, 0.674], ["Y", 0.4644, 0.613, 0.6452], ["O", 0.8301, 0.6623, 0.9643], ["O", 0.9298, 0.7359, 0.8968], ["O", 0.8673, 0.9251, 0.7191], ["O", 0.0969, 0.7003, 0.8621], ["O", 0.3188, 0.6602, 0.8502], ["O", 0.1137, 0.704, 0.7883], ["O", 0.1855, 0.3313, 0.6137], ["Si", 0.5086, 0.3354, 0.9551], ["Y", 0.8107, 0.3488, 0.94], ["O", 0.1722, 0.9583, 0.7985], ["Y", 0.6722, 0.5897, 0.7025], ["Y", 0.0357, 0.8548, 0.707], ["O", 0.5469, 0.2409, 0.7945], ["O", 0.2516, 0.3976, 0.9104]]}, "definitions": "The barrier for holes is the channel's valence edge less the insulator's, and that for electrons is the insulator's conduction edge less the channel's. By our own rule, the glass's valence edge passes over one filled level for every 20 anions, which in oxides usually puts it 0.2 to 0.7 eV under the highest, and with nitrogen can put it further. Its conduction edge passes over up to as many empty levels that are spread over fewer than ten atoms.", "run_times": ["r²SCAN and HSE06 on the channel's crystal (8 atoms): 8 s on 16 vCPUs (Intel Xeon).", "melt, quench and vibrations of the glass with PET-MAD, 6 runs (102 atoms): 940 to 2,115 s each on 4 vCPUs (AMD EPYC, Intel Xeon).", "r²SCAN relaxation of the glass in the DFT code, 6 runs (102 atoms): 167 to 469 s each on 16 vCPUs (AMD EPYC, Intel Xeon).", "levels of the glass in the DFT code, once with HSE06 and twice with dielectric-dependent PBE0, 6 runs (102 atoms): 212 to 444 s each on 16 vCPUs (AMD EPYC, Intel Xeon).", "melt and quench of the insulator on the channel with PET-MAD, 10 runs (277 atoms): 770 to 5,447 s each on 16 vCPUs (AMD EPYC, Intel Xeon).", "r²SCAN relaxation of the stack in the DFT code, 10 runs (373 atoms): 178 to 652 s each on 16 vCPUs (AMD EPYC, Intel Xeon)."]}